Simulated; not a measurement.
{"formula": "TiAgAuZn", "space_group": "F-43m", "property": "Mössbauer parameters", "of": {"nucleus": "197Au"}, "method": {"name": "r²SCAN", "program": "dft", "known_error": "In our tests on ten salts, and no alloy, its splittings missed the measured ones by 0.4 mm/s on average, and by as much where they were small."}, "notes": ["The parameters are for atoms at rest. They are calculated with harder PAW data than usual. Velocities are for the γ ray of 77.3 keV.", "The line was fitted to shifts from −1.47 to +2.45 mm/s, so one outside that range may be further off.", "The values leave out spin–orbit coupling."], "values": {"sites": {"Au": {"isomer_shift_mm_per_s": null, "quadrupole_splitting_mm_per_s": 0}}}, "structure": {"cell": {"a": 6.359}, "sites": [["Ti", "4a", 0, 0, 0], ["Ag", "4c", 0.25, 0.25, 0.25], ["Au", "4d", 0.75, 0.75, 0.75], ["Zn", "4b", 0.5, 0.5, 0.5]], "relaxed_in": "r²SCAN", "starting_structure": "a calculated one from the Alexandria database"}, "ground_state": {"method": "r²SCAN", "program": "dft", "energy_above_hull_meV_per_atom": 88, "magnetic_order": "none"}, "notes_on_the_results": {"notes": ["At Au the isomer shift comes out as +4.54 mm/s.", "By Löwdin's projections, Au's d orbitals hold 9.62 electrons. These counts move charge from anions to cations, so they compare only between sites with like neighbours, and to about 0.03 electron.", "The isomer shift is against a source in Pt, from the density at the nucleus by a straight line that is fitted to the measured shifts of 12 sites. It misses those by nearly a fifth of their range, so the shift isn't given as a value."]}, "run_times": {"this_property": ["r²SCAN single point with electric field gradients, 2 runs (4 atoms, 800 eV cutoff): 52 s (18×18×18 k-mesh) and 2.1 min (25×25×25 k-mesh) on 4 vCPUs (Intel Xeon).", "r²SCAN single point (4 atoms, 15×15×15 k-mesh): 22 s on 4 vCPUs (Intel Xeon).", "Together these used 13 vCPU-minutes."]}}